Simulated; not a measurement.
{"formula": "CeS3", "space_group": "P2_1/m", "property": "spin–orbit splittings at the band edges", "method": {"name": "r²SCAN with spin–orbit coupling", "program": "dft", "known_error": "In our tests on 11 semiconductors with no atom heavier than tellurium, r²SCAN's split-off energies were typically 5% under the measured ones (in Carrier and Wei, arXiv:cond-mat/0403409), while its gaps are usually too narrow, and its spin splittings have had only one test against measurement (Sakano et al., arXiv:1205.3005)."}, "notes": ["The bands, and so the gap, were made self-consistent with spin–orbit coupling, with no atom moved.", "The crystal has an inversion, which with time reversal keeps every level twofold, so no band's spins are split.", "Coordinates of k are in the reciprocal axes of the conventional cell.", "The remaining notes are on the crystal's structure and ground state.", "r²SCAN leaves the 4f electron of trivalent Ce at the Fermi level, which can make an insulator a metal. A partly filled 4f shell has several states in r²SCAN, and a calculation can end in one that is up to 0.1 eV per atom above the lowest."], "caution": "The crystal's structure or ground state is in some doubt; see the notes after the results.", "structure": {"cell": {"a": 5.428, "b": 4.048, "c": 8.933, "beta": 97.28}, "sites": [["Ce", "2e", 0.2177, 0.25, 0.346], ["S", "2e", 0.6407, 0.25, 0.8421], ["S", "2e", 0.7356, 0.25, 0.4365], ["S", "2e", 1.0168, 0.25, 0.8322]], "relaxed_in": "r²SCAN+rVV10", "starting_structure": "a calculated one from the Alexandria database"}, "values": {"r²SCAN_gap_without_the_coupling_eV": 0.87, "r²SCAN_gap_with_the_coupling_eV": 0.77, "valence_top_at": "near k = (0, 0.18, 0.18)", "conduction_bottom_at": "near k = (0.08, 0.39, −0.31)", "valence_spin_splitting_meV": 0, "valence_spin_splitting_coefficient_α_eV_Å": 0, "conduction_spin_splitting_meV": 0, "conduction_spin_splitting_coefficient_α_eV_Å": 0}, "ground_state": {"method": "r²SCAN+rVV10", "program": "dft", "energy_above_hull_meV_per_atom": 0, "magnetic_order": "none"}, "notes_on_the_results": {"notes": ["Without the coupling, neither edge is a threefold level that lies clear of the other bands, so no split-off energy is given.", "The remaining notes are on the crystal's structure and ground state.", "At its size, the gap in r²SCAN+rVV10 is typically 20 to 40% too narrow, by our tests, and can be under half the real one.", "Its Ce comes out tetravalent, with no moment, which is doubtful in a compound without N, O, F or Cl: in our tests Ce was trivalent in all 30 such compounds that had a gap and a measured structure, though most of their formulas ask for that. So the real crystal, if it exists, may have moments on Ce, and then a narrower gap or none, whatever the method's usual error."]}, "run_times": {"this_property": ["r²SCAN single point, 2 runs (8 atoms): 9 s (48 k-points) and 18 s (210 k-points) on 4 vCPUs (Intel Xeon).", "r²SCAN single point with band energies (8 atoms, 120 k-points, bands at 192 k-points): 15 s on 16 vCPUs (Intel Xeon).", "r²SCAN single point with band energies, 2 runs (8 atoms, 120 k-points): 9 s (bands at 15 k-points) and 11 s (bands at 32 k-points) on 4 vCPUs (Intel Xeon).", "r²SCAN+SOC single point with band energies (8 atoms, 80 k-points, with a search for the band edges over many further k-points): 15 s on 16 vCPUs (Intel Xeon).", "Together these used 11 vCPU-minutes."]}}